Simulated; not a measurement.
{"formula": "ZnSe", "space_group": "F-43m", "property": "band gap's change with temperature", "method": {"name": "the non-adiabatic theory of Allen, Heine and Cardona, with r²SCAN's electrons and harmonic phonons from displaced atoms in a supercell, and a learned potential's thermal expansion", "program": "VASP 6.6.1, with our DFT code for the Born charges, the electronic permittivity and the expansion's effect on the gap; UPET 0.3.1 for the learned potentials; phonopy 4.13.0 to test the phonons; and our own scripts for the force constants, the longest polar waves, Fröhlich's estimate and the expansion", "known_error": "In our tests on tetrahedral group IV, III–V and II–VI semiconductors, 12 slopes near 300 K were typically 12% off measurement, mostly too gentle, and 15 zero-point shifts 40% off (most against the values in Miglio et al., arXiv:2011.12765), mostly too large in size, but other crystals may err far more: in LiH the method missed nearly all of the gap's measured fall from 0 to 300 K."}, "notes": ["Each shift, and each change of the cell, is from the static crystal, whose atoms are at rest. A band edge's shift is positive upward in energy. The edges' wave vectors are the ground state's, and a real or warm crystal may order its valleys otherwise. Excitons, spin–orbit coupling and the phonons' anharmonicity are left out.", "The thermal expansion is by the quasi-harmonic approximation to first order, in the learned potential PET-OMAD, on a structure that the potential relaxed and DFT didn't. Its strains are put on the cell that is given, and DFT gives their effect on the gap.", "Such potentials' expansions are typically 10 to 20% off measurement, and sometimes far more.", "The phonons were calculated in one supercell, of 54 atoms and with one wave vector for its electrons, and interpolated to a mesh of 28×28×28, with a correction for longer polar waves.", "The interpolation has the atoms' dipoles but not their quadrupoles, which overstates the piezoelectric coupling to sound, and can steepen the gap's fall by a few hundredths of a meV/K.", "Fröhlich's binding, αħω, is what the field of the polar phonons alone would give a carrier at its band edge, and is only for comparison. Its mass is the square of the mean of √m over directions and over the edge's bands, a polar phonon's energy from the edge.", "The gap at 300 K is the ground state's gap plus the shift, so it has that gap's error.", "The remaining notes are on the crystal's structure and ground state.", "The gap in r²SCAN is typically 20 to 30% too narrow, by our tests."], "values": {"slope_at_300_K_meV_per_K": -0.45, "zero_point_shift_meV": -78, "shift_at_300_K_meV": -173, "change_from_0_to_300_K_meV": -95, "band_gap_at_300_K_in_r²SCAN_eV": 1.69, "by_vibrations_at_a_fixed_lattice": {"slope_at_300_K_meV_per_K": -0.36, "zero_point_shift_meV": -60, "shift_at_300_K_meV": -140}, "by_thermal_expansion": {"slope_at_300_K_meV_per_K": -0.09, "zero_point_shift_meV": -18, "shift_at_300_K_meV": -33}, "valence_edge_at_a_fixed_lattice": {"at": "Γ", "slope_at_300_K_meV_per_K": 0.18, "zero_point_shift_meV": 35, "shift_at_300_K_meV": 74}, "conduction_edge_at_a_fixed_lattice": {"at": "Γ", "slope_at_300_K_meV_per_K": -0.17, "zero_point_shift_meV": -24, "shift_at_300_K_meV": -65}, "frohlich_coupling": {"hole": 0.86, "electron": 0.38}, "frohlich_binding_meV": {"hole": 26, "electron": 12}, "frohlich_mass_m_e": {"hole": 0.64, "electron": 0.13}, "mean_electronic_permittivity": 6.4, "mean_static_permittivity": 9.5, "mean_polar_phonon_meV": 31, "mean_phonon_meV": 19, "rms_displacement_along_one_axis_pm": {"Zn": {"0 K": 4.9, "300 K": 11.7}, "Se": {"0 K": 4.2, "300 K": 10.2}}, "volume_change_in_a_learned_potential_percent": {"0 K": 0.42, "300 K": 0.78}}, "measured": ["The measured band gap is 2.82 eV, at 6 K, taken here to be of the form with space group F-43m (quoted by Camargo-Martínez and Baquero, arXiv:1206.3780, 2012).", "The measured zero-point shift of the gap is −55 meV, from extrapolating the gap's dependence on temperature (quoted by Miglio et al., arXiv:2011.12765, 2020).", "A measured gap includes the effects of vibrations and of spin–orbit coupling, which usually narrow it, and an optical one is lower again by the exciton's binding. Where the gap is indirect, a value that isn't said to be direct or indirect may be the lowest direct gap.", "Measured: band gap 2.7 eV (p-type).", "Measured: band gap 2.67 eV (zincblende).", "Measured: electronic permittivity 5.9.", "Measured: electronic permittivity 5.7.", "Measured: electronic permittivity 6.1 (zincblende).", "Measured: static permittivity 9.2 (300 K).", "Measured: static permittivity 9.1 (cubic, 300 K)."], "structure": {"cell": {"a": 5.666}, "sites": [["Zn", "4a", 0, 0, 0], ["Se", "4c", 0.25, 0.25, 0.25]], "relaxed_in": "r²SCAN", "starting_structure": "a measured one from the Crystallography Open Database"}, "ground_state": {"method": "r²SCAN", "program": "our DFT code", "energy_above_hull_meV_per_atom": 0, "band_gap_eV": 1.86, "magnetic_order": "none"}, "notes_on_the_results": {"notes": ["A second learned potential, PET-MAD, gives its own expansion, likewise of a structure that it relaxed, which moves the gap by −19 meV at 0 K and −41 meV at 300 K, with a slope of −0.116 meV/K.", "Halving that mesh moves the shifts at 0 and 300 K by 11 and 5 meV, and the slope by 0.02 meV/K.", "In VASP's runs for the vibrations, the gap between the wave vectors of the ground state's edges is 1.86 eV before any shift."]}, "run_times": {"this_property": ["Our DFT code, r²SCAN single point, 8 runs (2 atoms): from 1 s (7×7×7 k-mesh) to 4 s (9×9×9 k-mesh) on 4 vCPUs (Intel Xeon), summing to 21 s.", "Our DFT code, r²SCAN DFPT permittivity and Born charges with their ground state (2 atoms, 7×7×7 k-mesh, 8×8×8 k-mesh for the field's response in a reduced basis): 30 s on 4 vCPUs (Intel Xeon 6975P-C).", "The learned potential PET-OMAD, relaxation, and quasi-harmonic phonons in supercells (2-atom unit cell): 25 s on 4 vCPUs (AMD EPYC).", "Our DFT code, r²SCAN single point with band energies, 7 runs (2 atoms, 6×6×6 k-mesh, bands at 32 k-points): 2 to 4 s each on 4 vCPUs (Intel Xeon), summing to 20 s.", "The learned potential PET-MAD, relaxation, and quasi-harmonic phonons in supercells (2-atom unit cell): 24 s on 4 vCPUs (AMD EPYC)."]}}